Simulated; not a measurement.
{"formula": "MgIrSn3", "space_group": "C2/m", "property": "electric field gradients and quadrupole couplings", "method": {"name": "r²SCAN", "program": "dft", "known_error": "These runs use's own PAW data, which differ from the ground state's."}, "notes": ["The gradients are for atoms at rest. Vzz is the tensor's principal value of largest size. A coupling is the size of eQVzz/h, for the isotope's tabulated quadrupole moment Q (Stone, IAEA, INDC(NDS)-0833, 2021). A site's number counts its element's sites in the structure's order.", "Spin–orbit coupling is left out, which can move the gradients at and beside Ir and Sn. In our tests it moved some heavy elements' by next to nothing, and Bi's in Bi₂Se₃ by over half.", "The remaining notes are on the crystal's structure and ground state.", "r²SCAN puts grey tin, the reference for Sn, about 0.1 eV per atom too far below white tin, the metal (against the real difference in Mehl et al., arXiv:2010.07168). So a metal's formation energy can be about 0.1 eV too high for each Sn atom, as our fit to measured intermetallics also finds, with a wide scatter. That changes its energy above the hull only where elemental Sn is a competing phase."], "caution": "Some of these results are doubtful; see the notes after them.", "structure": {"cell": {"a": 9.937, "b": 8.609, "c": 6.658, "beta": 125.71}, "sites": [["Mg", "4i", 0.0554, 0, 0.2509], ["Ir", "4i", 0.2655, 0, 0.1217], ["Sn", "4i", 0.4084, 0, 0.6377], ["Sn", "8j", 0.2014, 0.1977, 0.7466]], "relaxed_in": "r²SCAN", "starting_structure": "a calculated one from the Alexandria database"}, "values": {"sites": {"Mg": {"Vzz_1e21_V_per_m2": 2.74, "asymmetry": 0.73, "isotope": "25Mg", "quadrupole_coupling_size_MHz": 13.2, "highest_NQR_line_MHz": 3.65}, "Ir": {"Vzz_1e21_V_per_m2": 7.09, "asymmetry": 0.54, "Vzz_axis": "towards a neighbouring Mg", "isotope": "191Ir", "quadrupole_coupling_size_MHz": 140, "highest_NQR_line_MHz": 73.3}, "Sn1": {"Vzz_1e21_V_per_m2": -17.3, "asymmetry": 0.53}, "Sn2": {"Vzz_1e21_V_per_m2": 16.3, "asymmetry": 0.52}}}, "ground_state": {"method": "r²SCAN", "program": "dft", "energy_above_hull_meV_per_atom": 87, "magnetic_order": "none"}, "notes_on_the_results": {"notes": ["By Löwdin's projections in the DFT code, Ir's d orbitals hold 8.34 electrons, and dxy + dx²−y² − (dxz + dyz)/2 − dz² is −0.12, with z along the axis of Vzz. These counts move charge from anions to cations, so they compare only between sites with like neighbours, and to about 0.03 electron. A positive imbalance makes Vzz more positive, but uneven p orbitals, which aren't counted, often outweigh it.", "The gradient at Ir is less sure than the known error says.", "At Mg, Sn1 and Sn2, a coarser mesh of k-points may change the gradient by up to a quarter, or by 0.04 × 10²¹ V/m² where it is small."]}, "run_times": {"this_property": ["r²SCAN single point with electric field gradients (10 atoms, 1,859 k-points): 2.0 min on 16 vCPUs (Intel Xeon).", "r²SCAN single point with electric field gradients on a coarser k-mesh as a check (10 atoms, 810 k-points): 2.8 min on 4 vCPUs (Intel Xeon).", "r²SCAN single point (10 atoms, 360 k-points): 18 s on 16 vCPUs (AMD EPYC).", "Together these used 48 vCPU-minutes."]}}